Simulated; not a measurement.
{"formula": "ZrMnNi6", "space_group": "P4/mmm", "property": "electric field gradients and quadrupole couplings", "method": {"name": "r²SCAN", "program": "our DFT code", "known_error": "In our tests on 74 crystals, none a known magnet or with a U, 83 quadrupole couplings lay typically 10% from the measured ones, but small ones can be far off, and in four salts with nearly degenerate d orbitals Fe's Mössbauer splittings were mostly 1.6 to 3 times too large."}, "notes": ["The gradients are for atoms at rest. Vzz is the tensor's principal value of largest size. A coupling is the size of eQVzz/h, for the isotope's tabulated quadrupole moment Q (Stone, IAEA, INDC(NDS)-0833, 2021). A site's number counts its element's sites in the structure's order.", "The gradients are those of the magnetic state, whose order, uneven filling of the orbitals or slight distortion can give a site a gradient or an asymmetry that the structure's symmetry forbids. Where it makes a site's atoms differ, the largest is given. An NQR line leaves out the hyperfine field of that order, which would split it.", "The remaining notes are on the crystal's structure and ground state.", "r²SCAN can give a metal moments that are too large, or that the real one lacks, and can choose the wrong order."], "caution": "Some of these results are doubtful; see the notes after them.", "structure": {"cell": {"a": 3.654, "c": 7.232}, "sites": [["Zr", "1a", 0, 0, 0], ["Mn", "1b", 0, 0, 0.5], ["Ni", "1c", 0.5, 0.5, 0], ["Ni", "1d", 0.5, 0.5, 0.5], ["Ni", "4i", 0, 0.5, 0.2622]], "relaxed_in": "r²SCAN", "starting_structure": "a guess, made by putting other elements into a known structure and scaling its cell"}, "values": {"sites": {"Zr": {"Vzz_1e21_V_per_m2": -0.05, "asymmetry": 0.0, "isotope": "91Zr", "quadrupole_coupling_size_MHz": 0.213, "highest_NQR_line_MHz": 0.064}, "Mn": {"Vzz_1e21_V_per_m2": -0.3, "asymmetry": 0.0, "Vzz_axis": "along c", "isotope": "55Mn", "quadrupole_coupling_size_MHz": 2.39, "highest_NQR_line_MHz": 0.717}, "Ni1": {"Vzz_1e21_V_per_m2": -4.45, "asymmetry": 0.0, "isotope": "61Ni", "quadrupole_coupling_size_MHz": 17.4, "highest_NQR_line_MHz": 8.71}, "Ni2": {"Vzz_1e21_V_per_m2": 2.32, "asymmetry": 0.0, "isotope": "61Ni", "quadrupole_coupling_size_MHz": 9.1, "highest_NQR_line_MHz": 4.55}, "Ni3": {"Vzz_1e21_V_per_m2": -0.24, "asymmetry": 0.14, "isotope": "61Ni", "quadrupole_coupling_size_MHz": 0.941, "highest_NQR_line_MHz": 0.472}}}, "ground_state": {"method": "r²SCAN", "program": "our DFT code", "energy_above_hull_meV_per_atom": 46, "magnetic_order": "ferromagnetic"}, "notes_on_the_results": {"notes": ["By Löwdin's projections, Mn's d orbitals hold 5.66 electrons, and dxy + dx²−y² − (dxz + dyz)/2 − dz² is 0.00, with z along the axis of Vzz. These counts move charge from anions to cations, so they compare only between sites with like neighbours, and to about 0.03 electron. A positive imbalance makes Vzz more positive, but uneven p orbitals, which aren't counted, often outweigh it.", "The gradient at Ni1, Ni2 and Ni3 is less sure than the known error says. In our repeats of gradients over 0.3 × 10²¹ V/m² that passed our other checks, our DFT code's and VASP's sizes differed by over a quarter at 17 of 48 sites of Ni and 12 of 44 of Ir, against 4% of all others.", "At Zr, Ni1, Ni2 and Ni3, a coarser mesh of k-points may change the gradient by up to a quarter, or by 0.04 × 10²¹ V/m² where it is small."]}, "run_times": {"this_property": ["Our DFT code, r²SCAN single point with electric field gradients, 2 runs (8 atoms, spin-polarised): 37 s (1,960 k-points) and 76 s (3,872 k-points) on 16 vCPUs (AMD EPYC).", "Our DFT code, r²SCAN single point (8 atoms, 968 k-points, spin-polarised): 2.0 min on 4 vCPUs (AMD EPYC).", "Together these used 38 vCPU-minutes."]}}